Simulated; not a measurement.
{"formula": "Rb5Li6B11O22", "space_group": "C2", "property": "the band gap in LAK, TASK, mTASK or HLE17, semilocal stand-ins for a hybrid", "method": {"name": "a meta-GGA made for gaps, starting from the crystal as relaxed in r²SCAN", "program": "VASP 6.6.1", "settings": {"functional": "LAK"}, "run_in": "LAK", "in_general": "Each meta-GGA is self-consistent on the ground state's structure and magnetic order, without spin–orbit coupling. Against measured gaps, our mean signed errors for s–p semiconductors and for insulators over 4.5 eV were: TASK +0.1 and −0.5 eV, mTASK +0.4 and +0.5, LAK −0.2 and −2.4, HLE17 −0.3 and −1.7, and r²SCAN −0.6 and −2.5. All were low for oxides with empty d shells, and TASK averaged −0.7 in oxides and fluorides. VASP gives the levels, and our own scripts find the band edges. Any check in GPAW calls Libxc through a wrapper of our own for LAK and HLE17, and makes some of its PAW files afresh."}, "values": {"band_gap_in_LAK_in_eV": 4.75, "excess_of_the_least_direct_gap_over_the_band_gap_in_LAK_in_eV": 0.14}, "structure": {"cell": {"a": 11.636, "b": 7.111, "c": 13.756, "beta": 106.98}, "sites": [["Rb", "2a", 0, 0, 0], ["Rb", "4c", 0.1795, 0.145, 0.7873], ["Rb", "4c", 0.2019, 0.3383, 0.4112], ["Li", "4c", 0.0805, 0.5249, 0.5946], ["Li", "4c", 0.2084, 0.3115, 0.046], ["Li", "4c", 0.2254, 0.6758, 0.7678], ["B", "2b", 0, 0.1488, 0.5], ["B", "4c", 0.0053, 0.8547, 0.4093], ["B", "4c", 0.0127, 0.7161, 0.7654], ["B", "4c", 0.0485, 0.4173, 0.164], ["B", "4c", 0.1457, 0.5602, 0.9257], ["B", "4c", 0.1572, 0.9091, 0.3162], ["O", "2b", 0, 0.3376, 0.5], ["O", "2b", 0, 0.7477, 0.5], ["O", "4c", 0.0462, 0.0453, 0.5892], ["O", "4c", 0.0517, 0.5333, 0.2454], ["O", "4c", 0.0629, 0.4119, 0.9144], ["O", "4c", 0.0633, 0.75, 0.6813], ["O", "4c", 0.07, 0.8637, 0.2253], ["O", "4c", 0.1181, 0.7105, 0.8587], ["O", "4c", 0.1305, 0.8771, 0.4067], ["O", "4c", 0.1408, 0.3125, 0.1587], ["O", "4c", 0.2362, 0.4805, 0.6831], ["O", "4c", 0.2504, 0.0558, 0.0012]], "relaxed_in": "r²SCAN", "starting_structure": "a measured one from the Crystallography Open Database"}, "notes_on_the_results": {"notes": ["Band gap in LAK, by VASP, on the structure that r²SCAN gave: 4.75 eV, indirect, from a point near k = (0, 0.65, 0) to Γ. The least direct gap is 4.90 eV, at Γ. Here k is in the reciprocal axes of the conventional cell.", "Band gap in r²SCAN itself, by our DFT code in the ground state: 4.99 eV, indirect, from a point near k = (0, 0.67, 0) to Γ."]}, "run_times": {"this_calculation": ["VASP, LAK ground state and band-edge search (44 atoms, 24 k-points): 29 min on 16 vCPUs (Intel Xeon)."]}}